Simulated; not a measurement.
{"formula": "Nb2O5", "space_group": "C2/c", "property": "phonon spectrum", "method": {"name": "harmonic phonons by finite displacements in r²SCAN", "program": "The DFT code for the forces and phonopy 4.13 for the interpolation, with our own scripts for the force constants and sums", "known_error": "In our tests of r²SCAN on insulators without moments, the highest optical frequency at Γ, without any longitudinal shift, was typically 1.3% from the measured one (91 crystals) and the entropy at 298 K 1.2% (62), with nine in ten within about 6 and 4%, but one soft polar mode was 30% too low."}, "notes": ["The force constants are from frozen waves at 6 distinct wavevectors, on a superlattice that is at least 9 Å across.", "The LO–TO splitting is from Born charges and ε∞ found by perturbation theory with r²SCAN.", "The optical frequencies at Γ are without the shift of the longitudinal modes.", "On a superlattice under 10 Å across the displacements may be off by 5% or more, since it has few of the long waves on which they rest.", "The sums over the modes are given whether or not the crystal survives to each temperature, and leave out anharmonicity and thermal expansion.", "An instability between the calculated wavevectors could be missed, as could a weak one to a uniform strain.", "The Debye temperature is that of a Debye spectrum with the same mean frequency, and can lie far from the usual one, which rests on the sound waves.", "The dispersion's lines are in the reciprocal axes of the conventional cell, and run from Γ up to the wave that doubles the primitive cell. A point with * is interpolated, which is least sure for the lowest branches, and can make a real mode imaginary. At ζ = 0 the longitudinal modes have their shift for that direction. On a superlattice under 10 Å across, a low mode with * can be off by half or more, as one was in our test of HfVGe.", "Wavevectors q are in the reciprocal axes of the conventional cell.", "The remaining notes are on the crystal's structure and ground state.", "In a wide-gap oxide of Ti, V, Nb, Ta, Mo or W, the gap in r²SCAN is typically 0 to 15% below the measured edge of absorption, by our tests."], "values": {"has_imaginary_modes": false, "highest_frequency_cm-1": 973, "optical_frequencies_at_gamma_cm-1": [103, 115, 141, 173, 194, 200, 201, 220, 240, 242, 249, 253, 259, 281, 284, 296, 316, 319, 324, 359, 369, 389, 418, 424, 428, 438, 440, 462, 467, 474, 490, 544, 591, 611, 738, 743, 800, 899, 936], "highest_longitudinal_frequency_at_gamma_cm-1": 973, "frequencies_at_zone_boundary_cm-1": {"q = (1, 0, 0)": [56, 58, 107, 130, 148, 152, 170, 180, 187, 214, 217, 223, 227, 241, 245, 263, 291, 296, 300, 318, 352, 363, 367, 371, 400, 406, 421, 424, 428, 437, 465, 470, 496, 572, 573, 617, 711, 720, 764, 897, 911, 928], "q = (1/2, 1/2, 1/2)": [85, 108, 120, 124, 127, 138, 165, 194, 200, 221, 227, 235, 245, 251, 252, 254, 275, 283, 318, 318, 332, 353, 363, 378, 393, 395, 423, 426, 430, 444, 444, 477, 489, 549, 554, 588, 649, 680, 859, 875, 899, 916], "q = (0, 0, 1/2)": [86, 86, 115, 115, 174, 174, 182, 182, 194, 194, 219, 219, 254, 254, 267, 267, 276, 276, 290, 290, 333, 333, 391, 391, 402, 402, 423, 423, 445, 445, 464, 464, 502, 502, 576, 576, 660, 660, 883, 883, 928, 928], "q = (1/2, 1/2, 0)": [95, 101, 134, 143, 163, 166, 176, 178, 211, 212, 216, 216, 241, 242, 263, 265, 280, 289, 296, 304, 321, 325, 365, 371, 385, 400, 418, 423, 452, 454, 464, 500, 502, 526, 551, 617, 721, 729, 757, 807, 953, 955], "q = (1, 0, 1/2)": [104, 104, 152, 152, 169, 169, 190, 190, 203, 203, 214, 214, 230, 230, 252, 252, 273, 273, 325, 325, 340, 340, 371, 371, 389, 389, 418, 418, 442, 442, 482, 482, 521, 521, 604, 604, 652, 652, 883, 883, 935, 935]}, "dispersion_cm-1": {"(ζ, 0, 0)": {"ζ = 0": [0, 0, 0, 103, 115, 141, 173, 200, 201, 203, 240, 242, 249, 250, 259, 281, 284, 285, 297, 319, 324, 352, 359, 369, 389, 418, 427, 438, 440, 449, 462, 474, 490, 544, 591, 611, 700, 743, 747, 899, 899, 936], "ζ = 1/2*": [38, 39, 88, 119, 121, 141, 174, 191, 198, 202, 225, 239, 245, 246, 249, 270, 290, 291, 293, 319, 344, 347, 372, 373, 395, 413, 414, 423, 443, 443, 461, 482, 486, 561, 582, 613, 704, 730, 759, 898, 903, 934], "ζ = 1": [56, 58, 107, 130, 148, 152, 170, 180, 187, 214, 217, 223, 227, 241, 245, 263, 291, 296, 300, 318, 352, 363, 367, 371, 400, 406, 421, 424, 428, 437, 465, 470, 496, 572, 573, 617, 711, 720, 764, 897, 911, 928]}, "(0, ζ, 0)": {"ζ = 0": [0, 0, 0, 103, 115, 141, 173, 194, 200, 207, 220, 240, 249, 253, 255, 259, 284, 296, 316, 319, 319, 350, 359, 369, 405, 418, 424, 427, 440, 455, 467, 472, 474, 544, 591, 611, 718, 738, 743, 800, 936, 973], "ζ = 1/2*": [97, 108, 134, 142, 148, 171, 172, 182, 206, 211, 218, 227, 231, 251, 255, 274, 281, 283, 293, 313, 320, 323, 363, 368, 387, 396, 422, 430, 452, 456, 460, 490, 505, 533, 551, 618, 716, 729, 756, 810, 952, 955], "ζ = 1": [56, 58, 107, 130, 148, 152, 170, 180, 187, 214, 217, 223, 227, 241, 245, 263, 291, 296, 300, 318, 352, 363, 367, 371, 400, 406, 421, 424, 428, 437, 465, 470, 496, 572, 573, 617, 711, 720, 764, 897, 911, 928]}, "(0, 0, ζ)": {"ζ = 0": [0, 0, 0, 103, 115, 141, 173, 200, 201, 211, 232, 240, 242, 249, 259, 259, 281, 284, 297, 319, 324, 359, 369, 389, 401, 418, 426, 427, 438, 440, 462, 474, 490, 522, 544, 591, 611, 743, 796, 899, 935, 936], "ζ = 1/4*": [44, 61, 87, 100, 144, 156, 175, 192, 197, 220, 222, 233, 234, 249, 267, 273, 274, 286, 291, 303, 330, 352, 371, 391, 396, 418, 423, 427, 435, 449, 459, 473, 492, 516, 554, 591, 625, 706, 837, 897, 931, 935], "ζ = 1/2": [86, 86, 115, 115, 174, 174, 182, 182, 194, 194, 219, 219, 254, 254, 267, 267, 276, 276, 290, 290, 333, 333, 391, 391, 402, 402, 423, 423, 445, 445, 464, 464, 502, 502, 576, 576, 660, 660, 883, 883, 928, 928]}}, "density_of_states": {"bin_width_cm-1": 50, "percent_of_modes": [0, 4, 8, 9, 12, 11, 8, 9, 10, 8, 3, 3, 3, 2, 2, 1, 2, 2, 4, 1]}, "mean_frequency_cm-1": 384, "mean_frequency_by_element_cm-1": {"Nb": 249, "O": 438}, "debye_temperature_of_the_mean_frequency_K": 737, "widest_gap_cm-1": 0, "zero_point_energy_meV_per_atom": 71.4, "vibrational_free_energy_meV_per_atom": {"50 K": 71, "100 K": 70, "200 K": 63, "298 K": 48, "600 K": -33, "1000 K": -194}, "vibrational_entropy_J_per_K_mol_atoms": {"50 K": 0.8, "100 K": 3.7, "200 K": 11.1, "298 K": 17.8, "600 K": 32.5, "1000 K": 44.5}, "isochoric_heat_capacity_J_per_K_mol_atoms": {"50 K": 2.0, "100 K": 7.0, "200 K": 14.6, "298 K": 18.6, "600 K": 22.9, "1000 K": 24.1}, "isochoric_specific_heat_at_298_K_J_per_g_K": 0.489, "mean_on_site_force_constant_N_per_m": {"Nb": 496, "O": 226}, "rms_displacement_along_one_axis_at_298_K_Å": {"Nb": 0.063, "O": 0.082}, "rms_displacement_along_one_axis_at_0_K_Å": {"Nb": 0.033, "O": 0.056}, "rms_displacement_by_axis_at_298_K_Å": {"Nb": {"a": 0.065, "b": 0.063, "c": 0.061}, "O": {"a": 0.08, "b": 0.081, "c": 0.083}}}, "measured": ["Measured on Nb2O5 (phase not stated): heat capacity 132 J/(mol K) (300 K).", "Measured on Nb2O5 (phase not stated): heat capacity 132.1 J/(mol K) (298 K).", "Measured on Nb2O5 (high-temperature form, P2/m): heat capacity 31.57 cal/(mol K) (298 K).", "Measured: highest zone-centre phonon 935 cm⁻¹ (B, 298 K).", "Measured on Nb2O5 (high-temperature form, P2/m): standard entropy 137.2 J/(mol K).", "Measured on Nb2O5 (high-temperature form, P2/m): standard entropy 32.8 cal/(mol K) (298 K).", "Measured on Nb2O5 (phase not stated): standard entropy 137.33 J/(mol K) (298 K)."], "structure": {"cell": {"a": 12.795, "b": 4.893, "c": 5.578, "beta": 104.56}, "sites": [["Nb", "8f", 0.1403, 0.2423, 0.251], ["O", "4e", 0, 0.1057, 0.25], ["O", "8f", 0.1099, 0.4453, 0.9733], ["O", "8f", 0.2055, 0.07, 0.628]], "relaxed_in": "r²SCAN", "starting_structure": "a measured one from the Crystallography Open Database"}, "ground_state": {"method": "r²SCAN", "program": "dft", "energy_above_hull_meV_per_atom": 0, "magnetic_order": "none"}, "notes_on_the_results": {"notes": ["The zone's boundary is listed only where a wave doubles the cell. The softest mode there has 75% of its kinetic energy on Nb and 25% on O, and moves the atoms mostly along c.", "The spectrum has no gap wider than 6 cm⁻¹."]}, "run_times": {"this_property": ["r²SCAN single point, 25 runs (14 atoms, 120 k-points): 8 to 74 s each on 4 vCPUs, summing to 13 min.", "r²SCAN single point, 77 runs (28 atoms, 60 k-points): 11 to 58 s each on 16 vCPUs, summing to 31 min.", "r²SCAN DFPT permittivity and Born charges with their ground state (14 atoms, 60 k-points, 96-point k-mesh for the field's response in a reduced basis): 71 s on 16 vCPUs (AMD EPYC).", "phonopy, phonon spectrum and thermal properties from given force constants (14 atoms): 6 s on 4 vCPUs (AMD EPYC).", "phonopy, phonon density of states from given force constants (14 atoms): 3 s on 4 vCPUs (AMD EPYC).", "phonopy, phonon dispersion from given force constants (14 atoms): 1 s on 4 vCPUs (AMD EPYC).", "Together these used 9.6 vCPU-hours."]}}